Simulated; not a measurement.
{"formula": "SrNiO3", "space_group": "P6_3/mmc", "property": "band gap under pressure", "method": {"name": "r²SCAN+U (U = 2.4 eV on Ni), from cells of slightly less and more volume with the shape and atoms relaxed, at 0 K", "program": "dft", "known_error": "In our tests of r²SCAN on nine mostly stiff crystals without moments, the gap's dE/d ln V was on average 1.0 eV from the measured one and its dE/dP 7 meV per GPa, though a soft crystal's error per GPa can be many times that."}, "notes": ["The remaining notes are on the crystal's structure and ground state.", "In a compound of low-spin Fe, Co or Ni without moments, the gap in r²SCAN+U can be too wide as well as too narrow."], "caution": "Some of these results are doubtful; see the notes after them.", "structure": {"cell": {"a": 5.379, "c": 4.734}, "sites": [["Sr", "2c", "1/3", "2/3", 0.25], ["Ni", "2a", 0, 0, 0], ["O", "6h", 0.8459, 0.6918, 0.25]], "relaxed_in": "r²SCAN+U (U = 2.4 eV on Ni)", "starting_structure": "a calculated one from the Materials Cloud three-dimensional crystals database, as copied in the data set Massive Atomic Diversity"}, "values": {"gap_slope_with_pressure_meV_per_GPa": 1.5, "gap_slope_with_log_volume_eV": -0.16, "least_direct_gap_slope_with_log_volume_eV": 0.17, "hydrostatic_bulk_modulus_GPa": 105}, "ground_state": {"method": "r²SCAN+U", "program": "dft", "energy_above_hull_meV_per_atom": 17, "band_gap_eV": 1.75, "magnetic_order": "none"}, "notes_on_the_results": {"notes": ["With 2% less and more volume (steps of 0.02 in ln V), and the shape and atoms relaxed, the pressure changes by +2.20 and −2.00 GPa, which is a bulk modulus of 105 GPa. Each 1% of volume changes a by 0.37% and c by 0.26%.", "The r²SCAN+U gap changes by +3 meV when squeezed and by −4 meV when stretched, so dE/d ln V is −0.16 eV and dE/dP is 1.5 meV per GPa.", "The least direct gap changes by −4 meV when squeezed and by +3 meV when stretched, so its dE/d ln V is 0.17 eV and its dE/dP is −1.6 meV per GPa.", "In this method a strain lowers the structure's energy, so it is mechanically unstable, and these results are for it with its symmetry kept.", "A slope of under 1 eV in the volume is within the method's error, so even its sign is unsure.", "The remaining notes are on the crystal's structure and ground state.", "The crystal lies 17 meV per atom above another structure of this formula, one from our own calculations in space group Pnma."]}, "run_times": {"this_property": ["r²SCAN+U relaxation in a fixed cell, 5 runs (10 atoms, 392 k-points): from 8 s (1 step) to 15 s (3 steps) on 4 vCPUs (AMD EPYC), summing to 56 s.", "r²SCAN+U single point with band energies, 3 runs (10 atoms, 392 k-points): from 6 s (bands at 30 k-points) to 6 s (bands at 38 k-points) on 4 vCPUs (AMD EPYC), summing to 18 s.", "Together these used 4.9 vCPU-minutes."]}}